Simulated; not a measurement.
{"formula": "Y6Bi3TeSe2", "space_group": "C2/m", "property": "relaxed structure and formation energy", "method": {"name": "r²SCAN+rVV10", "program": "our DFT code"}, "notes": ["A learned potential took the relaxation's first steps, and DFT finished it. No distortion of lower symmetry was looked for, except any that an order of spins or orbitals brings, so the crystal may be unstable against one.", "The values with spin–orbit coupling rest on a further run, with no atom moved. All the others leave it out. In our tests on six compounds, our DFT code and VASP differed by 0.01 eV per atom on average in the coupling's effect on the formation energy.", "The hull is built from a list of measured and predicted phases of these elements, in the same method. Most of those were relaxed by a learned potential and then loosely by DFT, which in a few left the potential's cell as it was.", "In our tests the cohesive energies of 22 transition metals missed by 0.4 eV per atom on average, and a compound carries its elements' errors in proportion.", "Without spin–orbit coupling, which lowers free atoms of Tl, Pb, Bi and Po, the cohesive energy is too high.", "The states at the Fermi level are averaged over about 0.1 eV.", "A label such as Y1 counts that element's sites, in the structure's order.", "Our list of phases has no other structure of this formula, so none was compared."], "structure": {"cell": {"a": 7.467, "b": 12.921, "c": 7.444, "beta": 109.57}, "sites": [["Y", "4i", 0.2301, 0, 0.7321], ["Y", "8j", 0.2468, 0.1731, 0.2596], ["Bi", "2a", 0, 0, 0], ["Bi", "4g", 0, 0.3393, 0], ["Te", "2d", 0, 0.5, 0.5], ["Se", "4h", 0, 0.1683, 0.5]], "relaxed_in": "r²SCAN+rVV10", "before_relaxation": {"source": "a calculated one from the Alexandria database", "space_group": "C2/m", "cell": {"a": 7.526, "b": 12.987, "c": 7.497, "beta": 109.52}, "sites": [["Y", "4i", 0.2285, 0, 0.7292], ["Y", "8j", 0.2467, 0.1735, 0.2613], ["Bi", "2a", 0, 0, 0], ["Bi", "4g", 0, 0.34, 0], ["Te", "2d", 0, 0.5, 0.5], ["Se", "4h", 0, 0.1685, 0.5]]}}, "values": {"formation_energy_eV_per_atom": -1.491, "energy_above_hull_meV_per_atom": 41, "cohesive_energy_eV_per_atom": 4.96, "band_gap_eV": 0.0, "states_at_fermi_level_per_eV_per_atom": 0.43, "unenhanced_sommerfeld_coefficient_mJ_per_K2_per_mol_of_atoms": 1.0, "density_g_per_cm3": 7.1, "volume_Å3_per_atom": 28.2, "magnetic_order": "none", "formation_energy_with_spin_orbit_eV_per_atom": -1.477, "band_gap_with_spin_orbit_eV": 0.0, "states_at_fermi_level_with_spin_orbit_per_eV_per_atom": 0.43, "dimensions_of_bonding": 3, "is_polar": false, "nearest_neighbours_Å": {"Y–Se": 2.95, "Y–Bi": 3.04, "Y–Te": 3.06}, "neighbours": {"Y1": "2 Se at 2.95 Å, 3 Bi (1 at 3.04 and 2 at 3.11 Å) and 1 Te at 3.06 Å", "Y2": "2 Se at 2.95 and 2.97 Å, 3 Bi (1 at 3.06, 1 at 3.12 and 1 at 3.13 Å) and 1 Te at 3.08 Å", "Bi1": "6 Y (2 at 3.04 and 4 at 3.12 Å) [octahedron, angles 87 to 93°]", "Bi2": "6 Y (2 at 3.06, 2 at 3.11 and 2 at 3.13 Å) [octahedron, angles 86 to 96°]", "Te": "6 Y (2 at 3.06 and 4 at 3.08 Å) [TeY₆ octahedron, angles 86 to 94°]", "Se": "6 Y (4 at 2.95 and 2 at 2.97 Å) [SeY₆ octahedron, angles 85 to 92°]"}, "shortest_distances_of_other_pairs_Å": {"Y–Y": 3.97}, "lowest_mixture_of_other_formulas": [{"formula": "Y6Bi5Te", "space_group": "C2/m", "share_of_atoms": 0.6, "formation_energy_eV_per_atom": -1.234, "structure_is_from": "Alexandria"}, {"formula": "YSe", "space_group": "Fm-3m", "share_of_atoms": 0.267, "formation_energy_eV_per_atom": -2.041, "structure_is_from": "the Materials Project"}, {"formula": "Y2TeSe", "space_group": "P6_3/mmc", "share_of_atoms": 0.133, "formation_energy_eV_per_atom": -1.85, "structure_is_by_analogy": true}], "energy_above_that_mixture_meV_per_atom": 41}, "notes_on_the_results": {"notes": ["Through its 1 Te and 2 Se, each Y shares edges with 3 Y, and corners with 9 Y (Y–Se/Te–Y 91 to 180°). That count leaves out Bi.", "The formation energy is relative to hcp Y (ferromagnetic in r²SCAN+rVV10, unlike the real metal; the moments lower that metal by about 40 meV per Y atom), rhombohedral Bi, trigonal Te and trigonal Se.", "No lower state came from starting with parallel spins."], "on_the_method": {"known_error": "On compounds with a large volume per atom in our tests, it missed measured formation enthalpies by 0.06 eV per atom and volumes by 1.7% on average. Its competing phases and elements may have used any of our builds. Put on one zero, their energies agreed within 0.13 meV per atom in nine of ten, but about one magnetic run in fifty ended in another state."}}, "run_times": {"relaxation_and_ground_state": ["The learned potential PET-MAD, first guess at the structure, which DFT may not use (12 atoms): 8 s on 4 vCPUs (AMD EPYC).", "Our DFT code, r²SCAN+rVV10 single point (12 atoms, 3×3×3 k-mesh, spin-polarised): 26 s on 4 vCPUs (Intel Xeon).", "Our DFT code, r²SCAN+rVV10 single point, 4 runs (12 atoms): from 8 s (96 k-points, light settings) to 19 s (288 k-points) on 16 vCPUs (Intel Xeon), summing to 52 s.", "Our DFT code, r²SCAN+rVV10 relaxation (12 atoms, 5×5×5 k-mesh, 5 steps): 27 s on 16 vCPUs (Intel Xeon).", "Our DFT code, r²SCAN+rVV10 single point with band energies (12 atoms, 135 k-points, bands at 211 k-points): 23 s on 16 vCPUs (Intel Xeon).", "Our DFT code, r²SCAN+rVV10 single point with density of states (12 atoms, 4×4×4 k-mesh, 8×8×8 k-mesh for the density of states): 31 s on 16 vCPUs (Intel Xeon).", "Our DFT code, r²SCAN+rVV10+SOC single point with density of states (12 atoms, 4×4×4 k-mesh, 8×8×8 k-mesh for the density of states): 54 s on 16 vCPUs (Intel Xeon).", "Together these used 52 vCPU-minutes."]}}